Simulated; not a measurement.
{"series": "added HF, on bare Cu₂O(111)", "what_changes": "the coverage", "about": "These values are gathered from the members' own records, and the series may have further members that aren't given here. A pair of members is compared in the methods that have both. The methods disagree on it if two put it in opposite orders, each by more than any stated margin, and it's otherwise too close to tell if one is within that margin. Signs are counted likewise. A percentage is null where the mean size is within the margin. Agreement between methods doesn't show that they're right.", "quantities": [{"quantity": "the mean energy of HF(g) → HF(surface, split or whole), in eV", "methods_and_checks": ["r²SCAN+rVV10, on the lowest structures that a search on learned potentials and DFT's relaxations found. A mean or a change counts from the starting surface. RPBE, rev-vdW-DF2 and HSE06 are single points on the r²SCAN+rVV10 structures and lattice, and of those only rev-vdW-DF2 has dispersion. The cell keeps the untreated lattice, so a modified layer can be strained. Energies have no zero-point, thermal or spin–orbit terms, and none is a barrier. These values haven't been checked against measurements."], "members": [{"member": "0.8 per nm², or 1/4 for each (1×1) cell of the unreconstructed face", "note": "Back bonds broken in the cell: 15. Added atoms that lie beneath a neighbour, other than H on N, O or a halogen: 0. Atoms other than H, N, O, S and halogens that lie over 1.2 Å from the starting places that they best match: 5 Cu (up to 6.2 Å; 1 lifted by over 1.5 Å, and at most 2.1). Still whole: 0 of the 1 HF. New bonds among the surface's own atoms: 15 Cu–Cu and 2 Cu–O. These changes count from a shifted, turned or mirrored copy of the starting surface, which is nearer to this structure. Its own record lists a doubt.", "r²SCAN+rVV10": -1.29, "RPBE": -1.13, "rev-vdW-DF2": -1.17, "HSE06": -0.5}, {"member": "2.4 per nm², or 3/4 for each (1×1) cell of the unreconstructed face", "note": "Back bonds broken in the cell: 13. Added atoms that lie beneath a neighbour, other than H on N, O or a halogen: 0. Atoms other than H, N, O, S and halogens that lie over 1.2 Å from the starting places that they best match: 5 Cu (up to 2.4 Å; 1 lifted by over 1.5 Å, and at most 1.6). Still whole: 0 of the 3 HF. New bonds among the surface's own atoms: 18 Cu–Cu and 2 Cu–O. These changes count from a shifted, turned or mirrored copy of the starting surface, which is nearer to this structure. Formed, and still on the surface: 1 H₂O (1 bonded to an atom of the surface). Its own record lists a doubt.", "r²SCAN+rVV10": -1.15, "RPBE": -0.78, "rev-vdW-DF2": -0.98, "HSE06": -0.8}, {"member": "4.8 per nm², or 3/2 for each (1×1) cell of the unreconstructed face", "note": "Back bonds broken in the cell: 6. Added atoms that lie beneath a neighbour, other than H on N, O or a halogen: 0. Atoms other than H, N, O, S and halogens that lie over 1.2 Å from the starting places that they best match: 2 Cu (up to 1.5 Å). Still whole: 2 of the 6 HF. New bonds among the surface's own atoms: 11 Cu–Cu.", "r²SCAN+rVV10": -1.08, "RPBE": -0.67, "rev-vdW-DF2": -0.95, "HSE06": -1.06}, {"member": "7.3 per nm², or 9/4 for each (1×1) cell of the unreconstructed face", "note": "Back bonds broken in the cell: 7. Added atoms that lie beneath a neighbour, other than H on N, O or a halogen: 0. Atoms other than H, N, O, S and halogens that lie over 1.2 Å from the starting places that they best match: 4 Cu (up to 1.6 Å). Still whole: 5 of the 9 HF. New bonds among the surface's own atoms: 16 Cu–Cu.", "r²SCAN+rVV10": -1.0, "RPBE": -0.61, "rev-vdW-DF2": -0.89, "HSE06": -0.93}, {"member": "9.7 per nm², or 3 for each (1×1) cell of the unreconstructed face", "note": "Back bonds broken in the cell: 8. Added atoms that lie beneath a neighbour, other than H on N, O or a halogen: 0. Atoms other than H, N, O, S and halogens that lie over 1.2 Å from the starting places that they best match: 4 Cu (up to 1.7 Å). Still whole: 8 of the 12 HF. New bonds among the surface's own atoms: 16 Cu–Cu.", "r²SCAN+rVV10": -0.92, "RPBE": -0.53, "rev-vdW-DF2": -0.81, "HSE06": -0.82}, {"member": "14.5 per nm², or 9/2 for each (1×1) cell of the unreconstructed face", "note": "Back bonds broken in the cell: 11. Added atoms that lie beneath a neighbour, other than H on N, O or a halogen: 0. Atoms other than H, N, O, S and halogens that lie over 1.2 Å from the starting places that they best match: 2 Cu (up to 1.5 Å). Still whole: 8 of the 18 HF. New bonds among the surface's own atoms: 16 Cu–Cu. Formed, and still on the surface: 2 H₃O⁺. Its own record lists a doubt.", "r²SCAN+rVV10": -0.82, "RPBE": -0.32, "rev-vdW-DF2": -0.65, "HSE06": -0.49}], "agreement": {"margin": 0.03, "all methods": {"on_each_member's_sign": {"agree": 6, "disagree": 0}, "on_each_pair's_order": {"agree": 7, "disagree": 6, "too_close_to_tell": 2}}, "RPBE against r²SCAN+rVV10": {"on_each_member's_sign": {"agree": 6, "disagree": 0}, "on_each_pair's_order": {"agree": 15, "disagree": 0}, "mean_difference": 0.37, "mean_absolute_difference_as_percent_of_the_mean_size": 35.5, "mean_absolute_difference_in_changes_between_members_as_percent_of_their_mean_size": 58.3}, "rev-vdW-DF2 against r²SCAN+rVV10": {"on_each_member's_sign": {"agree": 6, "disagree": 0}, "on_each_pair's_order": {"agree": 14, "disagree": 0, "too_close_to_tell": 1}, "mean_difference": 0.135, "mean_absolute_difference_as_percent_of_the_mean_size": 12.9, "mean_absolute_difference_in_changes_between_members_as_percent_of_their_mean_size": 15.7}, "HSE06 against r²SCAN+rVV10": {"on_each_member's_sign": {"agree": 6, "disagree": 0}, "on_each_pair's_order": {"agree": 7, "disagree": 6, "too_close_to_tell": 2}, "mean_difference": 0.277, "mean_absolute_difference_as_percent_of_the_mean_size": 26.5, "mean_absolute_difference_in_changes_between_members_as_percent_of_their_mean_size": 157.7}}}, {"quantity": "the rise of the vacuum level over the slab's inside, in eV", "methods_and_checks": ["r²SCAN+rVV10, on the lowest structures that a search on learned potentials and DFT's relaxations found. A mean or a change counts from the starting surface. RPBE, rev-vdW-DF2 and HSE06 are single points on the r²SCAN+rVV10 structures and lattice, and of those only rev-vdW-DF2 has dispersion. The cell keeps the untreated lattice, so a modified layer can be strained. Energies have no zero-point, thermal or spin–orbit terms, and none is a barrier. These values haven't been checked against measurements. A rebuilt layer's shift of levels depends on the structure that its search ended in, which all the methods share. In 76 such layers a second search moved it by a mean 22% (0.24 eV) in r²SCAN+rVV10, and by up to 2 eV, with a change of sign. It moved 78 plain overlayers' shifts by a mean 4%, and seven of those by 0.05 to 0.5 eV."], "members": [{"member": "0.8 per nm², or 1/4 for each (1×1) cell of the unreconstructed face", "note": "Its own record lists a doubt.", "r²SCAN+rVV10": -0.07, "RPBE": -0.02, "rev-vdW-DF2": -0.03, "HSE06": -0.05}, {"member": "2.4 per nm², or 3/4 for each (1×1) cell of the unreconstructed face", "note": "Its own record lists a doubt.", "r²SCAN+rVV10": 0.11, "RPBE": 0.18, "rev-vdW-DF2": 0.16, "HSE06": 0.2}, {"member": "4.8 per nm², or 3/2 for each (1×1) cell of the unreconstructed face", "r²SCAN+rVV10": 0.63, "RPBE": 0.65, "rev-vdW-DF2": 0.61, "HSE06": 0.82}, {"member": "7.3 per nm², or 9/4 for each (1×1) cell of the unreconstructed face", "r²SCAN+rVV10": 1.24, "RPBE": 1.26, "rev-vdW-DF2": 1.21, "HSE06": 1.47}, {"member": "9.7 per nm², or 3 for each (1×1) cell of the unreconstructed face", "r²SCAN+rVV10": 1.04, "RPBE": 1.08, "rev-vdW-DF2": 1.02, "HSE06": 1.27}, {"member": "14.5 per nm², or 9/2 for each (1×1) cell of the unreconstructed face", "note": "Its own record lists a doubt.", "r²SCAN+rVV10": 0.98, "RPBE": 1.03, "rev-vdW-DF2": 1.0, "HSE06": 1.31}], "agreement": {"margin": 0.03, "all methods": {"on_each_member's_sign": {"agree": 5, "disagree": 0, "too_close_to_tell": 1}, "on_each_pair's_order": {"agree": 14, "disagree": 1}}, "RPBE against r²SCAN+rVV10": {"on_each_member's_sign": {"agree": 5, "disagree": 0, "too_close_to_tell": 1}, "on_each_pair's_order": {"agree": 15, "disagree": 0}, "mean_difference": 0.0417, "mean_absolute_difference_as_percent_of_the_mean_size": 6.1, "mean_absolute_difference_in_changes_between_members_as_percent_of_their_mean_size": 3.6}, "rev-vdW-DF2 against r²SCAN+rVV10": {"on_each_member's_sign": {"agree": 5, "disagree": 0, "too_close_to_tell": 1}, "on_each_pair's_order": {"agree": 14, "disagree": 0, "too_close_to_tell": 1}, "mean_difference": 0.00667, "mean_absolute_difference_as_percent_of_the_mean_size": 4.4, "mean_absolute_difference_in_changes_between_members_as_percent_of_their_mean_size": 6.4}, "HSE06 against r²SCAN+rVV10": {"on_each_member's_sign": {"agree": 6, "disagree": 0}, "on_each_pair's_order": {"agree": 14, "disagree": 1}, "mean_difference": 0.182, "mean_absolute_difference_as_percent_of_the_mean_size": 26.8, "mean_absolute_difference_in_changes_between_members_as_percent_of_their_mean_size": 20.7}}}, {"quantity": "the energy to take off CuF(g), in eV", "methods_and_checks": ["r²SCAN+rVV10. Each value is one local removal from the lowest structure that a search found, with ligands from within 5 Å. What stays behind was only relaxed, so a value is an upper bound, and can jump by several eV between members with the atom that was within reach and how well its hole heals. All the methods share those structures, so their agreement doesn't make such a jump a trend in etching. None has been checked against a measurement. RPBE, rev-vdW-DF2 and HSE06 are single points on the r²SCAN+rVV10 structures and lattice, and of those only rev-vdW-DF2 has dispersion. The cell keeps the untreated lattice, so a modified layer can be strained. Energies have no zero-point, thermal or spin–orbit terms, and none is a barrier."], "members": [{"member": "0.8 per nm², or 1/4 for each (1×1) cell of the unreconstructed face", "note": "Bonds cut: 1 Cu–O, 3 Cu–Cu and 2 Cu–F. It had none of its 1 ligand, and took 1 from other atoms. Its own record lists a doubt.", "r²SCAN+rVV10": 3.77, "RPBE": 2.24, "rev-vdW-DF2": 3.1, "HSE06": 3.14}, {"member": "2.4 per nm², or 3/4 for each (1×1) cell of the unreconstructed face", "note": "Bonds cut: 1 Cu–O and 4 Cu–Cu. It had 1 of its 1 ligand already. Its own record lists a doubt.", "r²SCAN+rVV10": 3.52, "RPBE": 2.08, "rev-vdW-DF2": 2.91, "HSE06": 2.58}, {"member": "4.8 per nm², or 3/2 for each (1×1) cell of the unreconstructed face", "note": "Bonds cut: 1 Cu–O and 4 Cu–Cu. It had 1 of its 1 ligand already.", "r²SCAN+rVV10": 3.52, "RPBE": 2.15, "rev-vdW-DF2": 2.94, "HSE06": 2.78}, {"member": "7.3 per nm², or 9/4 for each (1×1) cell of the unreconstructed face", "note": "Bonds cut: 6 Cu–Cu and 1 Cu–O. It had 1 of its 1 ligand already.", "r²SCAN+rVV10": 3.7, "RPBE": 2.33, "rev-vdW-DF2": 3.15, "HSE06": 2.89}, {"member": "9.7 per nm², or 3 for each (1×1) cell of the unreconstructed face", "note": "Bonds cut: 4 Cu–Cu, 2 Cu–O and 1 F–H. It had none of its 1 ligand, and took 1 from other atoms.", "r²SCAN+rVV10": 3.23, "RPBE": 2.28, "rev-vdW-DF2": 2.82, "HSE06": 2.67}, {"member": "14.5 per nm², or 9/2 for each (1×1) cell of the unreconstructed face", "note": "Bonds cut: 4 Cu–Cu, 1 Cu–O, 3 Cu–F and 1 F–H. It had 1 of its 1 ligand, but by the net change it left 1 of those behind, and took 1 from other atoms. Its own record lists a doubt.", "r²SCAN+rVV10": 3.68, "RPBE": 1.79, "rev-vdW-DF2": 2.82, "HSE06": 2.27}], "agreement": {"margin": 0.03, "all methods": {"on_each_member's_sign": {"agree": 6, "disagree": 0}, "on_each_pair's_order": {"agree": 6, "disagree": 7, "too_close_to_tell": 2}}, "RPBE against r²SCAN+rVV10": {"on_each_member's_sign": {"agree": 6, "disagree": 0}, "on_each_pair's_order": {"agree": 6, "disagree": 7, "too_close_to_tell": 2}, "mean_difference": -1.43, "mean_absolute_difference_as_percent_of_the_mean_size": 39.9, "mean_absolute_difference_in_changes_between_members_as_percent_of_their_mean_size": 154.4}, "rev-vdW-DF2 against r²SCAN+rVV10": {"on_each_member's_sign": {"agree": 6, "disagree": 0}, "on_each_pair's_order": {"agree": 9, "disagree": 3, "too_close_to_tell": 3}, "mean_difference": -0.613, "mean_absolute_difference_as_percent_of_the_mean_size": 17.2, "mean_absolute_difference_in_changes_between_members_as_percent_of_their_mean_size": 77.6}, "HSE06 against r²SCAN+rVV10": {"on_each_member's_sign": {"agree": 6, "disagree": 0}, "on_each_pair's_order": {"agree": 9, "disagree": 4, "too_close_to_tell": 2}, "mean_difference": -0.848, "mean_absolute_difference_as_percent_of_the_mean_size": 23.8, "mean_absolute_difference_in_changes_between_members_as_percent_of_their_mean_size": 154.4}}}, {"quantity": "the energy to take off H₂O(g), in eV", "methods_and_checks": ["r²SCAN+rVV10. Each value is one local removal from the lowest structure that a search found, with ligands from within 5 Å. What stays behind was only relaxed, so a value is an upper bound, and can jump by several eV between members with the atom that was within reach and how well its hole heals. All the methods share those structures, so their agreement doesn't make such a jump a trend in etching. None has been checked against a measurement. RPBE, rev-vdW-DF2 and HSE06 are single points on the r²SCAN+rVV10 structures and lattice, and of those only rev-vdW-DF2 has dispersion. The cell keeps the untreated lattice, so a modified layer can be strained. Energies have no zero-point, thermal or spin–orbit terms, and none is a barrier."], "members": [{"member": "2.4 per nm², or 3/4 for each (1×1) cell of the unreconstructed face", "note": "Bonds cut: 4 Cu–O and 2 O–H. It had none of its 2 ligands, and took 2 from other atoms. Its own record lists a doubt.", "r²SCAN+rVV10": 1.49, "RPBE": 0.74, "rev-vdW-DF2": 1.3, "HSE06": 1.64}, {"member": "4.8 per nm², or 3/2 for each (1×1) cell of the unreconstructed face", "note": "Bonds cut: 3 Cu–O and 1 F–H. It had 1 of its 2 ligands, and took 1 from other atoms.", "r²SCAN+rVV10": 1.36, "RPBE": 1.22, "rev-vdW-DF2": 1.52, "HSE06": 1.89}, {"member": "7.3 per nm², or 9/4 for each (1×1) cell of the unreconstructed face", "note": "Bonds cut: 3 Cu–O and 1 F–H. It had 1 of its 2 ligands, and took 1 from other atoms.", "r²SCAN+rVV10": 1.24, "RPBE": 0.9, "rev-vdW-DF2": 1.29, "HSE06": 1.35}, {"member": "9.7 per nm², or 3 for each (1×1) cell of the unreconstructed face", "note": "Bonds cut: 3 Cu–O and 1 F–H. It had 1 of its 2 ligands, and took 1 from other atoms.", "r²SCAN+rVV10": 1.27, "RPBE": 0.93, "rev-vdW-DF2": 1.32, "HSE06": 1.32}, {"member": "14.5 per nm², or 9/2 for each (1×1) cell of the unreconstructed face", "note": "Bonds cut: 3 Cu–O and 1 F–H. It had 1 of its 2 ligands, and took 1 from other atoms. Its own record lists a doubt.", "r²SCAN+rVV10": 0.98, "RPBE": 0.59, "rev-vdW-DF2": 1.03, "HSE06": 0.62}], "agreement": {"margin": 0.03, "all methods": {"on_each_member's_sign": {"agree": 5, "disagree": 0}, "on_each_pair's_order": {"agree": 6, "disagree": 3, "too_close_to_tell": 1}}, "RPBE against r²SCAN+rVV10": {"on_each_member's_sign": {"agree": 5, "disagree": 0}, "on_each_pair's_order": {"agree": 6, "disagree": 3, "too_close_to_tell": 1}, "mean_difference": -0.392, "mean_absolute_difference_as_percent_of_the_mean_size": 30.9, "mean_absolute_difference_in_changes_between_members_as_percent_of_their_mean_size": 111.4}, "rev-vdW-DF2 against r²SCAN+rVV10": {"on_each_member's_sign": {"agree": 5, "disagree": 0}, "on_each_pair's_order": {"agree": 6, "disagree": 1, "too_close_to_tell": 3}, "mean_difference": 0.024, "mean_absolute_difference_as_percent_of_the_mean_size": 7.9, "mean_absolute_difference_in_changes_between_members_as_percent_of_their_mean_size": 61.4}, "HSE06 against r²SCAN+rVV10": {"on_each_member's_sign": {"agree": 5, "disagree": 0}, "on_each_pair's_order": {"agree": 8, "disagree": 1, "too_close_to_tell": 1}, "mean_difference": 0.096, "mean_absolute_difference_as_percent_of_the_mean_size": 18.9, "mean_absolute_difference_in_changes_between_members_as_percent_of_their_mean_size": 164.9}}}, {"quantity": "the mean energy of HF(g) → HF(surface, split or whole), with the RPA, in eV", "methods_and_checks": ["r²SCAN+rVV10, as for the other mean energy. The RPA is exact exchange and the random-phase approximation's correlation on PBEsol's orbitals, in the DFT code, as single points without spin on the r²SCAN+rVV10 structures, and rSE adds renormalised single excitations. The slabs have one shifted k-point, or 2×2 where that needed a large correction, and 10 Å or more of vacuum, and the response a cutoff of 200 eV, with the DFT code's own corrections for the mesh and that cutoff. A 2×2 mesh moved three such energies by at most 2%, and six with large corrections by 1 to 22% (about 0.02 eV at most). 400 eV moved three on Si(100) by about 1%. These values haven't been checked against measurements."], "members": [{"member": "4.8 per nm², or 3/2 for each (1×1) cell of the unreconstructed face", "r²SCAN+rVV10": -1.08, "RPA": -1.03, "RPA+rSE": -1.18}, {"member": "7.3 per nm², or 9/4 for each (1×1) cell of the unreconstructed face", "r²SCAN+rVV10": -1.0, "RPA": -0.9, "RPA+rSE": -1.04}, {"member": "9.7 per nm², or 3 for each (1×1) cell of the unreconstructed face", "r²SCAN+rVV10": -0.92, "RPA": -0.81, "RPA+rSE": -0.96}], "agreement": {"margin": 0.03, "all methods": {"on_each_member's_sign": {"agree": 3, "disagree": 0}, "on_each_pair's_order": {"agree": 3, "disagree": 0}}, "RPA against r²SCAN+rVV10": {"on_each_member's_sign": {"agree": 3, "disagree": 0}, "on_each_pair's_order": {"agree": 3, "disagree": 0}, "mean_difference": 0.0867, "mean_absolute_difference_as_percent_of_the_mean_size": 8.7, "mean_absolute_difference_in_changes_between_members_as_percent_of_their_mean_size": 37.5}, "RPA+rSE against r²SCAN+rVV10": {"on_each_member's_sign": {"agree": 3, "disagree": 0}, "on_each_pair's_order": {"agree": 3, "disagree": 0}, "mean_difference": -0.06, "mean_absolute_difference_as_percent_of_the_mean_size": 6.0, "mean_absolute_difference_in_changes_between_members_as_percent_of_their_mean_size": 37.5}}}]}